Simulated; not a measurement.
{"series": "A molecule breaks one of a surface atom's bonds (the etchant: HF; the proton's relay: H₂O; the surface: Si₀.₅Ge₀.₅(100), with OH on each dimer's Si and H on its Ge, on alternate sides of the row; the site: 6; the atom's end groups: (OH); the atom's bonds to the solid: 3; the kind of bond: one to the solid)", "what_changes": "the bond", "about": "These values are gathered from the members' own records, and the series may have further members that aren't given here. A pair of members is compared in the methods that have both. The methods disagree on it if two put it in opposite orders, each by more than any stated margin, and it's otherwise too close to tell if one is within that margin. Signs are counted likewise. A percentage is null where the mean size is within the margin. Agreement between methods doesn't show that they're right.", "quantities": [{"quantity": "the barrier from the lowest earlier minimum on the surface to the saddle, in eV", "methods_and_checks": ["Plane-wave PAW DFT on slabs in VASP 6.6.1, with no zero-point terms. A learned potential proposed the structures, r²SCAN+rVV10 converged them, and any other method is a single point on those. Where 17 saddles from the same search were set against experiments, mostly for small molecules on silicon and metals, r²SCAN+rVV10's energy from the gas was off by 0.38 eV on average (70% of their mean size), and too low in 16. Against seven measured activation energies of eliminations from silanes, halodisilanes and germanes in the gas, r²SCAN+rVV10 with zero-point terms was off by 0.18 eV on average (8%), and missed our mark on the changes between like reactions (0.28 eV off, or about 100% of their mean size). On those molecules ωB97M-V (7%) and CCSD(T) (5%) met our marks. The highest step of one atom's removal didn't predict the measured activation energies of eight whole etches of Si and SiO₂, and missed our mark. Three of those, all by halogens or their atoms, had a stage for which no path to a stable product was found, and the other five were off by 0.8 eV on average (about 80%). These checks, and any counts of repeated searches, are from calculations in our DFT code, another code. The quickest 26 of 28 steps that were searched afresh in both codes had the same sort of outcome, though in one a search found only a part of the path. Their r²SCAN+rVV10 barriers and other energies differed by a mean 0.018 eV (under 2%), and by at most 0.05 eV but for two reaction energies (0.13 and 0.28 eV), whose searches probably found different products. The other 2 weren't compared. RPBE has no dispersion term, so can put a state that dispersion binds, as it does a large adsorbed molecule, far too high. The methods' agreement is therefore also counted without it. A value “on a cluster” is a hybrid's on the slab, corrected to the named method on a cluster that is cut from it, and so isn't independent of that hybrid's."], "members": [{"member": "to *GeH (a dimer bond)", "note": "Its own record lists a doubt.", "r²SCAN+rVV10": 0.83, "HSE06-D3(BJ)": 0.92, "rev-vdW-DF2": 0.77, "RPBE": 1.18, "ωB97M-V on a cluster": 0.89}, {"member": "to *Si (a back bond)", "note": "Its own record lists a doubt.", "r²SCAN+rVV10": 1.49, "HSE06-D3(BJ)": 1.71, "rev-vdW-DF2": 1.47, "RPBE": 1.78, "ωB97M-V on a cluster": 1.75}], "agreement": {"margin": 0.03, "all methods but RPBE and ωB97M-V on a cluster": {"on_each_member's_sign": {"agree": 2, "disagree": 0}, "on_each_pair's_order": {"agree": 1, "disagree": 0}}, "all methods": {"on_each_member's_sign": {"agree": 2, "disagree": 0}, "on_each_pair's_order": {"agree": 1, "disagree": 0}}, "HSE06-D3(BJ) against r²SCAN+rVV10": {"on_each_member's_sign": {"agree": 2, "disagree": 0}, "on_each_pair's_order": {"agree": 1, "disagree": 0}, "mean_difference": 0.155, "mean_absolute_difference_as_percent_of_the_mean_size": 13.4, "mean_absolute_difference_in_changes_between_members_as_percent_of_their_mean_size": 19.7}, "rev-vdW-DF2 against r²SCAN+rVV10": {"on_each_member's_sign": {"agree": 2, "disagree": 0}, "on_each_pair's_order": {"agree": 1, "disagree": 0}, "mean_difference": -0.04, "mean_absolute_difference_as_percent_of_the_mean_size": 3.4, "mean_absolute_difference_in_changes_between_members_as_percent_of_their_mean_size": 6.1}, "RPBE against r²SCAN+rVV10": {"on_each_member's_sign": {"agree": 2, "disagree": 0}, "on_each_pair's_order": {"agree": 1, "disagree": 0}, "mean_difference": 0.32, "mean_absolute_difference_as_percent_of_the_mean_size": 27.6, "mean_absolute_difference_in_changes_between_members_as_percent_of_their_mean_size": 9.1}, "ωB97M-V on a cluster against r²SCAN+rVV10": {"on_each_member's_sign": {"agree": 2, "disagree": 0}, "on_each_pair's_order": {"agree": 1, "disagree": 0}, "mean_difference": 0.16, "mean_absolute_difference_as_percent_of_the_mean_size": 13.8, "mean_absolute_difference_in_changes_between_members_as_percent_of_their_mean_size": 30.3}}}, {"quantity": "the largest rise on the whole way from the reactants to the products, any desorption included, in eV", "methods_and_checks": ["Plane-wave PAW DFT on slabs in VASP 6.6.1, with no zero-point terms. A learned potential proposed the structures, r²SCAN+rVV10 converged them, and any other method is a single point on those. Where 17 saddles from the same search were set against experiments, mostly for small molecules on silicon and metals, r²SCAN+rVV10's energy from the gas was off by 0.38 eV on average (70% of their mean size), and too low in 16. Against seven measured activation energies of eliminations from silanes, halodisilanes and germanes in the gas, r²SCAN+rVV10 with zero-point terms was off by 0.18 eV on average (8%), and missed our mark on the changes between like reactions (0.28 eV off, or about 100% of their mean size). On those molecules ωB97M-V (7%) and CCSD(T) (5%) met our marks. The highest step of one atom's removal didn't predict the measured activation energies of eight whole etches of Si and SiO₂, and missed our mark. Three of those, all by halogens or their atoms, had a stage for which no path to a stable product was found, and the other five were off by 0.8 eV on average (about 80%). These checks, and any counts of repeated searches, are from calculations in our DFT code, another code. The quickest 26 of 28 steps that were searched afresh in both codes had the same sort of outcome, though in one a search found only a part of the path. Their r²SCAN+rVV10 barriers and other energies differed by a mean 0.018 eV (under 2%), and by at most 0.05 eV but for two reaction energies (0.13 and 0.28 eV), whose searches probably found different products. The other 2 weren't compared. RPBE has no dispersion term, so can put a state that dispersion binds, as it does a large adsorbed molecule, far too high. The methods' agreement is therefore also counted without it. A value “on a cluster” is a hybrid's on the slab, corrected to the named method on a cluster that is cut from it, and so isn't independent of that hybrid's."], "members": [{"member": "to *GeH (a dimer bond)", "note": "Its own record lists a doubt.", "r²SCAN+rVV10": 0.83, "HSE06-D3(BJ)": 0.92, "rev-vdW-DF2": 0.77, "RPBE": 1.18, "ωB97M-V on a cluster": 0.89}, {"member": "to *Si (a back bond)", "note": "Its own record lists a doubt.", "r²SCAN+rVV10": 1.49, "HSE06-D3(BJ)": 1.71, "rev-vdW-DF2": 1.47, "RPBE": 1.78, "ωB97M-V on a cluster": 1.75}], "agreement": {"margin": 0.03, "all methods but RPBE and ωB97M-V on a cluster": {"on_each_member's_sign": {"agree": 2, "disagree": 0}, "on_each_pair's_order": {"agree": 1, "disagree": 0}}, "all methods": {"on_each_member's_sign": {"agree": 2, "disagree": 0}, "on_each_pair's_order": {"agree": 1, "disagree": 0}}, "HSE06-D3(BJ) against r²SCAN+rVV10": {"on_each_member's_sign": {"agree": 2, "disagree": 0}, "on_each_pair's_order": {"agree": 1, "disagree": 0}, "mean_difference": 0.155, "mean_absolute_difference_as_percent_of_the_mean_size": 13.4, "mean_absolute_difference_in_changes_between_members_as_percent_of_their_mean_size": 19.7}, "rev-vdW-DF2 against r²SCAN+rVV10": {"on_each_member's_sign": {"agree": 2, "disagree": 0}, "on_each_pair's_order": {"agree": 1, "disagree": 0}, "mean_difference": -0.04, "mean_absolute_difference_as_percent_of_the_mean_size": 3.4, "mean_absolute_difference_in_changes_between_members_as_percent_of_their_mean_size": 6.1}, "RPBE against r²SCAN+rVV10": {"on_each_member's_sign": {"agree": 2, "disagree": 0}, "on_each_pair's_order": {"agree": 1, "disagree": 0}, "mean_difference": 0.32, "mean_absolute_difference_as_percent_of_the_mean_size": 27.6, "mean_absolute_difference_in_changes_between_members_as_percent_of_their_mean_size": 9.1}, "ωB97M-V on a cluster against r²SCAN+rVV10": {"on_each_member's_sign": {"agree": 2, "disagree": 0}, "on_each_pair's_order": {"agree": 1, "disagree": 0}, "mean_difference": 0.16, "mean_absolute_difference_as_percent_of_the_mean_size": 13.8, "mean_absolute_difference_in_changes_between_members_as_percent_of_their_mean_size": 30.3}}}, {"quantity": "the saddle's energy from the gas, in eV", "methods_and_checks": ["Plane-wave PAW DFT on slabs in VASP 6.6.1, with no zero-point terms. A learned potential proposed the structures, r²SCAN+rVV10 converged them, and any other method is a single point on those. Where 17 saddles from the same search were set against experiments, mostly for small molecules on silicon and metals, r²SCAN+rVV10's energy from the gas was off by 0.38 eV on average (70% of their mean size), and too low in 16. Against seven measured activation energies of eliminations from silanes, halodisilanes and germanes in the gas, r²SCAN+rVV10 with zero-point terms was off by 0.18 eV on average (8%), and missed our mark on the changes between like reactions (0.28 eV off, or about 100% of their mean size). On those molecules ωB97M-V (7%) and CCSD(T) (5%) met our marks. The highest step of one atom's removal didn't predict the measured activation energies of eight whole etches of Si and SiO₂, and missed our mark. Three of those, all by halogens or their atoms, had a stage for which no path to a stable product was found, and the other five were off by 0.8 eV on average (about 80%). These checks, and any counts of repeated searches, are from calculations in our DFT code, another code. The quickest 26 of 28 steps that were searched afresh in both codes had the same sort of outcome, though in one a search found only a part of the path. Their r²SCAN+rVV10 barriers and other energies differed by a mean 0.018 eV (under 2%), and by at most 0.05 eV but for two reaction energies (0.13 and 0.28 eV), whose searches probably found different products. The other 2 weren't compared. RPBE has no dispersion term, so can put a state that dispersion binds, as it does a large adsorbed molecule, far too high. The methods' agreement is therefore also counted without it. A value “on a cluster” is a hybrid's on the slab, corrected to the named method on a cluster that is cut from it, and so isn't independent of that hybrid's."], "members": [{"member": "to *GeH (a dimer bond)", "note": "Its own record lists a doubt.", "r²SCAN+rVV10": -0.49, "HSE06-D3(BJ)": -0.27, "rev-vdW-DF2": -0.44, "RPBE": 0.51, "ωB97M-V on a cluster": -0.24}, {"member": "to *Si (a back bond)", "note": "Its own record lists a doubt.", "r²SCAN+rVV10": 0.15, "HSE06-D3(BJ)": 0.49, "rev-vdW-DF2": 0.22, "RPBE": 1.16, "ωB97M-V on a cluster": 0.55}], "agreement": {"margin": 0.03, "all methods but RPBE and ωB97M-V on a cluster": {"on_each_member's_sign": {"agree": 2, "disagree": 0}, "on_each_pair's_order": {"agree": 1, "disagree": 0}}, "all methods": {"on_each_member's_sign": {"agree": 1, "disagree": 1}, "on_each_pair's_order": {"agree": 1, "disagree": 0}}, "HSE06-D3(BJ) against r²SCAN+rVV10": {"on_each_member's_sign": {"agree": 2, "disagree": 0}, "on_each_pair's_order": {"agree": 1, "disagree": 0}, "mean_difference": 0.28, "mean_absolute_difference_as_percent_of_the_mean_size": 87.5, "mean_absolute_difference_in_changes_between_members_as_percent_of_their_mean_size": 18.8}, "rev-vdW-DF2 against r²SCAN+rVV10": {"on_each_member's_sign": {"agree": 2, "disagree": 0}, "on_each_pair's_order": {"agree": 1, "disagree": 0}, "mean_difference": 0.06, "mean_absolute_difference_as_percent_of_the_mean_size": 18.8, "mean_absolute_difference_in_changes_between_members_as_percent_of_their_mean_size": 3.1}, "RPBE against r²SCAN+rVV10": {"on_each_member's_sign": {"agree": 1, "disagree": 1}, "on_each_pair's_order": {"agree": 1, "disagree": 0}, "mean_difference": 1.0, "mean_absolute_difference_as_percent_of_the_mean_size": 314.1, "mean_absolute_difference_in_changes_between_members_as_percent_of_their_mean_size": 1.6}, "ωB97M-V on a cluster against r²SCAN+rVV10": {"on_each_member's_sign": {"agree": 2, "disagree": 0}, "on_each_pair's_order": {"agree": 1, "disagree": 0}, "mean_difference": 0.325, "mean_absolute_difference_as_percent_of_the_mean_size": 101.6, "mean_absolute_difference_in_changes_between_members_as_percent_of_their_mean_size": 23.4}}}, {"quantity": "the adsorption energy, in eV", "methods_and_checks": ["Plane-wave PAW DFT on slabs in VASP 6.6.1, with no zero-point terms. A learned potential proposed the structures, r²SCAN+rVV10 converged them, and any other method is a single point on those. Where 17 saddles from the same search were set against experiments, mostly for small molecules on silicon and metals, r²SCAN+rVV10's energy from the gas was off by 0.38 eV on average (70% of their mean size), and too low in 16. Against seven measured activation energies of eliminations from silanes, halodisilanes and germanes in the gas, r²SCAN+rVV10 with zero-point terms was off by 0.18 eV on average (8%), and missed our mark on the changes between like reactions (0.28 eV off, or about 100% of their mean size). On those molecules ωB97M-V (7%) and CCSD(T) (5%) met our marks. The highest step of one atom's removal didn't predict the measured activation energies of eight whole etches of Si and SiO₂, and missed our mark. Three of those, all by halogens or their atoms, had a stage for which no path to a stable product was found, and the other five were off by 0.8 eV on average (about 80%). These checks, and any counts of repeated searches, are from calculations in our DFT code, another code. The quickest 26 of 28 steps that were searched afresh in both codes had the same sort of outcome, though in one a search found only a part of the path. Their r²SCAN+rVV10 barriers and other energies differed by a mean 0.018 eV (under 2%), and by at most 0.05 eV but for two reaction energies (0.13 and 0.28 eV), whose searches probably found different products. The other 2 weren't compared. RPBE has no dispersion term, so can put a state that dispersion binds, as it does a large adsorbed molecule, far too high. The methods' agreement is therefore also counted without it. A value “on a cluster” is a hybrid's on the slab, corrected to the named method on a cluster that is cut from it, and so isn't independent of that hybrid's."], "members": [{"member": "to *GeH (a dimer bond)", "note": "Its own record lists a doubt.", "r²SCAN+rVV10": -1.32, "HSE06-D3(BJ)": -1.18, "rev-vdW-DF2": -1.21, "RPBE": -0.57, "ωB97M-V on a cluster": -1.13}, {"member": "to *Si (a back bond)", "note": "Its own record lists a doubt.", "r²SCAN+rVV10": -1.34, "HSE06-D3(BJ)": -1.22, "rev-vdW-DF2": -1.25, "RPBE": -0.62, "ωB97M-V on a cluster": -1.2}], "agreement": {"margin": 0.03, "all methods but RPBE and ωB97M-V on a cluster": {"on_each_member's_sign": {"agree": 2, "disagree": 0}, "on_each_pair's_order": {"agree": 0, "disagree": 0, "too_close_to_tell": 1}}, "all methods": {"on_each_member's_sign": {"agree": 2, "disagree": 0}, "on_each_pair's_order": {"agree": 0, "disagree": 0, "too_close_to_tell": 1}}, "HSE06-D3(BJ) against r²SCAN+rVV10": {"on_each_member's_sign": {"agree": 2, "disagree": 0}, "on_each_pair's_order": {"agree": 0, "disagree": 0, "too_close_to_tell": 1}, "mean_difference": 0.13, "mean_absolute_difference_as_percent_of_the_mean_size": 9.8, "mean_absolute_difference_in_changes_between_members_as_percent_of_their_mean_size": null}, "rev-vdW-DF2 against r²SCAN+rVV10": {"on_each_member's_sign": {"agree": 2, "disagree": 0}, "on_each_pair's_order": {"agree": 0, "disagree": 0, "too_close_to_tell": 1}, "mean_difference": 0.1, "mean_absolute_difference_as_percent_of_the_mean_size": 7.5, "mean_absolute_difference_in_changes_between_members_as_percent_of_their_mean_size": null}, "RPBE against r²SCAN+rVV10": {"on_each_member's_sign": {"agree": 2, "disagree": 0}, "on_each_pair's_order": {"agree": 0, "disagree": 0, "too_close_to_tell": 1}, "mean_difference": 0.735, "mean_absolute_difference_as_percent_of_the_mean_size": 55.3, "mean_absolute_difference_in_changes_between_members_as_percent_of_their_mean_size": null}, "ωB97M-V on a cluster against r²SCAN+rVV10": {"on_each_member's_sign": {"agree": 2, "disagree": 0}, "on_each_pair's_order": {"agree": 0, "disagree": 0, "too_close_to_tell": 1}, "mean_difference": 0.165, "mean_absolute_difference_as_percent_of_the_mean_size": 12.4, "mean_absolute_difference_in_changes_between_members_as_percent_of_their_mean_size": null}}}, {"quantity": "the reaction energy, in eV", "methods_and_checks": ["Plane-wave PAW DFT on slabs in VASP 6.6.1, with no zero-point terms. A learned potential proposed the structures, r²SCAN+rVV10 converged them, and any other method is a single point on those. Where 17 saddles from the same search were set against experiments, mostly for small molecules on silicon and metals, r²SCAN+rVV10's energy from the gas was off by 0.38 eV on average (70% of their mean size), and too low in 16. Against seven measured activation energies of eliminations from silanes, halodisilanes and germanes in the gas, r²SCAN+rVV10 with zero-point terms was off by 0.18 eV on average (8%), and missed our mark on the changes between like reactions (0.28 eV off, or about 100% of their mean size). On those molecules ωB97M-V (7%) and CCSD(T) (5%) met our marks. The highest step of one atom's removal didn't predict the measured activation energies of eight whole etches of Si and SiO₂, and missed our mark. Three of those, all by halogens or their atoms, had a stage for which no path to a stable product was found, and the other five were off by 0.8 eV on average (about 80%). These checks, and any counts of repeated searches, are from calculations in our DFT code, another code. The quickest 26 of 28 steps that were searched afresh in both codes had the same sort of outcome, though in one a search found only a part of the path. Their r²SCAN+rVV10 barriers and other energies differed by a mean 0.018 eV (under 2%), and by at most 0.05 eV but for two reaction energies (0.13 and 0.28 eV), whose searches probably found different products. The other 2 weren't compared. RPBE has no dispersion term, so can put a state that dispersion binds, as it does a large adsorbed molecule, far too high. The methods' agreement is therefore also counted without it. A value “on a cluster” is a hybrid's on the slab, corrected to the named method on a cluster that is cut from it, and so isn't independent of that hybrid's."], "members": [{"member": "to *GeH (a dimer bond)", "note": "Its own record lists a doubt.", "r²SCAN+rVV10": -1.56, "HSE06-D3(BJ)": -1.37, "rev-vdW-DF2": -1.39, "RPBE": -0.91, "ωB97M-V on a cluster": -1.57}, {"member": "to *Si (a back bond)", "note": "Its own record lists a doubt. It's to the lowest product found, which is at another bond or site than the path. The path's own is -0.83 eV in r²SCAN+rVV10.", "r²SCAN+rVV10": -1.04, "HSE06-D3(BJ)": -0.81, "rev-vdW-DF2": -0.91, "RPBE": -0.48}], "agreement": {"margin": 0.03, "all methods but RPBE and ωB97M-V on a cluster": {"on_each_member's_sign": {"agree": 2, "disagree": 0}, "on_each_pair's_order": {"agree": 1, "disagree": 0}}, "all methods": {"on_each_member's_sign": {"agree": 2, "disagree": 0}, "on_each_pair's_order": {"agree": 1, "disagree": 0}}, "HSE06-D3(BJ) against r²SCAN+rVV10": {"on_each_member's_sign": {"agree": 2, "disagree": 0}, "on_each_pair's_order": {"agree": 1, "disagree": 0}, "mean_difference": 0.21, "mean_absolute_difference_as_percent_of_the_mean_size": 16.2, "mean_absolute_difference_in_changes_between_members_as_percent_of_their_mean_size": 7.7}, "rev-vdW-DF2 against r²SCAN+rVV10": {"on_each_member's_sign": {"agree": 2, "disagree": 0}, "on_each_pair's_order": {"agree": 1, "disagree": 0}, "mean_difference": 0.15, "mean_absolute_difference_as_percent_of_the_mean_size": 11.5, "mean_absolute_difference_in_changes_between_members_as_percent_of_their_mean_size": 7.7}, "RPBE against r²SCAN+rVV10": {"on_each_member's_sign": {"agree": 2, "disagree": 0}, "on_each_pair's_order": {"agree": 1, "disagree": 0}, "mean_difference": 0.605, "mean_absolute_difference_as_percent_of_the_mean_size": 46.5, "mean_absolute_difference_in_changes_between_members_as_percent_of_their_mean_size": 17.3}}}]}